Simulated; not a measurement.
{"formula": "VPd3", "space_group": "Pm-3m", "property": "phonon-limited electrical resistivity", "method": {"name": "Harmonic phonons and their coupling to each spin's electrons by linear response in PBEsol, without spin–orbit coupling, and then the Boltzmann equation with the spins held in the ground state's order, whose result our own script scales to the converged plasma energies", "program": "dft", "known_error": "It leaves out magnons and disorder of the spins, and in our tests it gave 0.24 to 0.79 times the measured resistivities of seven magnets that are ordered at 300 K, and Fe's current a polarisation of 21%, against 77% measured in a film (arXiv:2412.20531)."}, "notes": ["The mesh of phonons stands for a supercell 13 Å wide.", "Magnons and disorder of the spins are left out. They add to the resistivity and mix the two spins' currents, the more so the nearer the ordering temperature is, which isn't calculated here.", "A magnet's phonons are interpolated plainly, with no correction from the mesh for the Fermi surface, which can put λ a fifth or more off.", "These numbers are for spins that are held in order, which can itself make directions differ. If the real crystal orders only below 300 K, or not at all, then at 300 K its current isn't polarised, and any disordered moments may scatter more than the phonons do.", "It's in PBEsol since we don't run r²SCAN's linear response on magnets.", "The remaining notes are on the crystal's structure and ground state.", "r²SCAN can give a metal moments that are too large, or that the real one lacks, and can choose the wrong order."], "caution": "Some of these results are doubtful; see the notes after them.", "structure": {"cell": {"a": 3.877}, "sites": [["V", "1a", 0, 0, 0], ["Pd", "3c", 0, 0.5, 0.5]], "relaxed_in": "r²SCAN", "starting_structure": "a calculated one from the Materials Project"}, "values": {"resistivity_300K_microohm_cm": 34, "current_weighted_mean_free_path_300K_nm": 3.0, "size_of_the_currents_spin_polarisation_percent": 0, "carriers_by_spin": {"each": {"plasma_energy_eV": 2.9, "states_at_fermi_level_per_eV_per_atom": 0.69, "electron_phonon_coupling_lambda": 0.48, "transport_electron_phonon_coupling": 0.61}}}, "ground_state": {"method": "r²SCAN", "program": "dft", "energy_above_hull_meV_per_atom": 0, "magnetic_order": "antiferromagnetic"}, "notes_on_the_results": {"notes": ["The values aren't for the structure given, but for the one to which it relaxes again in PBEsol, where its volume is 2.8% smaller. The moments within its atoms' spheres are 25% below the ground state's.", "The two spins conduct alike along every direction, so the current isn't polarised.", "Any mean free path isn't scaled to the converged plasma energies, and its convergence wasn't checked. With an eighth of the points on the mesh for the Fermi surface, the resistivity differs by 6%. For a spin that carries much of the current, the density of states on the mesh for the Fermi surface is 3% above the converged one, so λ is probably about as much too high. The phonons' own mesh wasn't refined. At q = (0.25, 0.25, 0.25) in the reciprocal axes of the cell that is given, where a distortion would double the magnetic cell, the phonons are merely interpolated, so an instability there could be missed."]}, "run_times": {"this_property": ["PBEsol single point, 2 runs (8 atoms, spin-polarised): 5 s (5×5×5 k-mesh) and 9 s (9×9×9 k-mesh) on 4 vCPUs (AMD EPYC).", "PBEsol relaxation (8 atoms, 7×7×7 k-mesh, spin-polarised, 4 steps): 11 s on 4 vCPUs (AMD EPYC).", "PBEsol DFPT electron–phonon coupling with its ground state and Boltzmann resistivity (8 atoms, 128 k-points, 16-point q-mesh, 3,456-point fine k- and q-mesh, spin-polarised): 19 min on 16 vCPUs (AMD EPYC).", "Together these used 5.1 vCPU-hours."]}}